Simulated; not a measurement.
{"formula": "GaAlAs2", "space_group": "P-4m2", "property": "a dopant's or impurity's charge states, levels and formation energy", "of": {"defect": "interstitial Pt"}, "series": ["Guests between the atoms in GaAlAs2 (P-4m2)", "Pt between the atoms in different crystals"], "results": {"r²SCAN": {"method": {"name": "r²SCAN supercell at one k-point, searched from several starting structures in PBEsol, corrected for its size, and set against HSE06's band edges, with the energies of the states that are stable or nearly so from a larger supercell of 96 atoms at four k-points", "program": "VASP 6.6.1 for the supercells and the alignment of the band edges, and our DFT code for the host's permittivities, gap in HSE06 and competing phases, with our own scripts for the search, the relaxations and the size correction", "known_error": "As it's run here, against 10 measured levels of interstitials (all in Si or Ge), this method was 0.08 eV off on average, or 7% of the gap (18% at worst), where guessing mid-gap is 27% off. Any that it didn't find in the gap (2) count as at its edge. That passed our mark. As it's run here, against 33 measured levels of 4d and 5d metals on a site (21 in Si or Ge), this method was 0.18 eV off on average, or 14% of the gap (35% at worst), and mostly too high, where guessing mid-gap is 26% off. Any that it didn't find in the gap (5) count as at its edge. That passed our mark. The tests of the method as it's run here weren't blind: the calculation, and our rules for which values count, were refined after results on those cases had been seen, though nothing was fitted to them. Formation energies were checked only for 8 interstitial 3d metals in Si, and were 0.43 eV (16%) from measured ones on average, and mostly too low.", "formation_energies": "They are VASP's, all shifted by under 0.01 eV, which is our DFT code's difference from it on single points at a charge of 0, each with its own elements. That is because VASP's PAW files here are lighter."}, "values": {"host_band_gap_in_HSE06_eV": 1.85, "stable_charges": [1, 0], "transition_levels": [{"charges": "+1/0", "above_valence_band_eV": 0.27, "below_conduction_band_eV": 1.58}], "formation_energy_with_fermi_level_at_valence_band_top_eV": {"+1": 2.51, "0": 2.78, "-1": 4.83, "-2": 6.56}, "formation_energy_with_fermi_level_in_mid_gap_eV": 2.78, "growth_for_these_energies": {"favours_the_defect": "most", "chemical_potentials_from_elements_at_0_K_eV": {"Pt": -1.24}, "in_equilibrium_with": ["solid PtAs₂ from the Materials Project", "solid AlAs from the Materials Project", "solid PtAl from the Materials Project"]}, "unpaired_electrons": {"+1": 1, "0": 0}, "further_charges_may_be_stable": true}, "bader_charges": {"method": "Bader's partition of r²SCAN's density in our DFT code, on VASP's structures and spins, in units of e. They are usually much smaller than formal charges.", "by_the_cell's_charge": {"+1": {"guest": -0.91, "nearest_neighbours": [{"element": "Ga", "count": 1, "mean_charge": 0.79, "in_the_perfect_crystal": 0.78}, {"element": "Al", "count": 2, "mean_charge": 2.13, "in_the_perfect_crystal": 2.11}, {"element": "As", "count": 3, "mean_charge": -1.14, "in_the_perfect_crystal": -1.45}]}, "0": {"guest": -0.97, "nearest_neighbours": [{"element": "Ga", "count": 1, "mean_charge": 0.78, "in_the_perfect_crystal": 0.78}, {"element": "Al", "count": 2, "mean_charge": 2.15, "in_the_perfect_crystal": 2.11}, {"element": "As", "count": 3, "mean_charge": -1.24, "in_the_perfect_crystal": -1.45}]}}}, "second_code": {"method": "Our DFT code repeated the stable states in r²SCAN as single points on VASP's structures and spins, with its own PAW files and its own energies of the elements. It then searched each for a lower electronic state, with the spin free and the atoms held. The structures, the band edges, any change in a larger supercell and any hydrogen-like estimate are taken from the first calculation, so those aren't checked.", "levels_above_valence_band": {"(+1/0)": {"VASP_eV": 0.27, "dft_eV": 0.27, "difference_as_percent_of_the_gap": 0.2}}, "formation_energy_from_the_elements_in_mid_gap": {"VASP_eV": 1.54, "dft_eV": 1.54, "difference_as_percent": -0.1}, "search_by_charge": {"+1": "It found no state more than 0.05 eV lower.", "0": "It found no state more than 0.05 eV lower."}}}, "HSE06": {"method": {"name": "HSE06 supercell at one k-point, with the atoms relaxed from where r²SCAN left them after a search in PBEsol, and corrected for its size, with r²SCAN's changes of energy in a larger supercell of 96 atoms at four k-points", "program": "Our DFT code, after the semilocal runs in VASP 6.6.1, with our own scripts for the search, the relaxations and the size correction", "known_error": "As it's run here, against 9 measured levels of interstitials (all in Si or Ge), this method was 0.13 eV off on average, or 12% of the gap (28% at worst), where guessing mid-gap is 26% off. Any that it didn't find in the gap (2) count as at its edge. That missed our pass mark, since it lacked over a fifth of the levels. It gave no value for 1 more. As it's run here, against 33 measured levels of 4d and 5d metals on a site (21 in Si or Ge), this method was 0.12 eV off on average, or 10% of the gap (32% at worst), and mostly too high, where guessing mid-gap is 26% off. Any that it didn't find in the gap (6) count as at its edge. That passed our mark. The tests of the method as it's run here weren't blind: the calculation, and our rules for which values count, were refined after results on those cases had been seen, though nothing was fitted to them."}, "values": {"host_band_gap_eV": 1.85, "stable_charges": [1, 0], "transition_levels": [{"charges": "+1/0", "above_valence_band_eV": null, "below_conduction_band_eV": null}], "further_charges_may_be_stable": true}}, "DD-RSH-CAM": {"method": {"name": "DD-RSH-CAM supercell at one k-point, with the atoms relaxed from where r²SCAN left them after a search in PBEsol, and corrected for its size, with r²SCAN's changes of energy in a larger supercell of 96 atoms at four k-points", "program": "Our DFT code, after the semilocal runs in VASP 6.6.1, with our own scripts for the search, the relaxations and the size correction", "known_error": "As it's run here, against 9 measured levels of interstitials (all in Si or Ge), this method was 0.23 eV off on average, or 20% of the gap (54% at worst), and mostly too high, where guessing mid-gap is 26% off. Any that it didn't find in the gap (2) count as at its edge. That missed our pass mark, since it lacked over a fifth of the levels. It gave no value for 1 more. As it's run here, against 31 measured levels of 4d and 5d metals on a site (21 in Si or Ge), this method was 0.17 eV off on average, or 13% of the gap (32% at worst), and mostly too high, where guessing mid-gap is 25% off. Any that it didn't find in the gap (6) count as at its edge. That passed our mark. It gave no value for 2 more. The tests of the method as it's run here weren't blind: the calculation, and our rules for which values count, were refined after results on those cases had been seen, though nothing was fitted to them."}, "values": {"host_band_gap_eV": 2.01, "stable_charges": [1, 0], "transition_levels": [{"charges": "+1/0", "above_valence_band_eV": null, "below_conduction_band_eV": null}], "further_charges_may_be_stable": true}}}, "formation_energy_from_the_elements_in_mid_gap": {"about": "The guest comes from its element at 0 K, and any atom that it replaces returns to its own, so no compound limits their chemical potentials. The Fermi level is in the middle of HSE06's gap, and each method has its own lowest charge there. The elements have r²SCAN's structures and magnetic orders in each method, but for weak moments and moves worth under 0.05 eV, and any change that r²SCAN found in a larger supercell is added in each. Unless it's noted otherwise, the r²SCAN and rev-vdW-DF2 values are VASP's, shifted by our DFT code's difference from it on single points in r²SCAN. The HSE06 value comes from the same code and supercells as its levels, with no dispersion forces. The rev-vdW-DF2 value comes from single points in VASP on r²SCAN's structures and spins, at each charge within 0.5 eV of the lowest in r²SCAN. HSE06's and rev-vdW-DF2's formation energies haven't been checked against measurements. HSE06's value rests on elemental Pt, and a hybrid is poorly suited to a metal with partly filled d bands.", "r²SCAN": {"program": "VASP, shifted towards our DFT code", "charge": 0, "energy_eV": 1.54}, "HSE06": {"program": "our DFT code", "charge": 0, "energy_eV": 1.27, "by_charge_with_fermi_level_at_valence_band_top_eV": {"0": 1.27}}, "rev-vdW-DF2": {"program": "VASP, shifted towards our DFT code", "charge": 0, "energy_eV": 1.63}, "agreement": {"on_the_sign": "they agree", "spread_eV": 0.36, "spread_as_percent_of_the_mean_size": 24}}, "explaining_quantities": {"about": "These are for the first supercell, and the charges that came out stable, except those whose energy is only an estimate. Each functional relaxes from the last one's structure, and stops once it's predicted to gain under 8 meV more (16 in r²SCAN, after its first step), so distances may be a few hundredths of an Å off its own minimum, or still the last one's. One k-point can split bonds that should be equal, by as much as 6% for a soft centre in a narrow gap, and so a splitting of that size doesn't show a real distortion. A guest's move off its site may be false too. Orbitals are Kohn–Sham ones at the supercell's one k-point, which misses the band edges, and count from that functional's own valence-band top with no correction for the cell's charge, so they aren't transition levels. The nearest atoms needn't all be bonded.", "host_band_edges_on_r²SCAN's_structure_with_the_mean_potentials_aligned": {"r²SCAN": {"valence_band_top_eV": 0.0, "conduction_band_bottom_eV": 1.45}, "HSE06": {"valence_band_top_eV": -0.2, "conduction_band_bottom_eV": 1.65}}, "host_static_permittivity_in_r²SCAN_principal_values": [11.8, 11.8, 11.8], "r²SCAN": {"moments_and_shares": "within VASP's atomic spheres", "by_charge": {"+1": {"no_atom_moved_in_this_functional": true, "nearest_atoms_Å": {"Ga": [2.4], "As": [2.46, 2.48, 2.57], "Al": [2.57, 2.57]}, "largest_move_of_a_host_atom_Å": 0.31, "the_cell's_moment_μB": 1, "moment_on_the_guest_μB": 0.14, "highest_filled_orbital": {"eV": 0.18, "percent_on_the_guest": 18}, "lowest_empty_orbital": {"eV": 0.43, "percent_on_the_guest": 24}}, "0": {"no_atom_moved_in_this_functional": true, "nearest_atoms_Å": {"Ga": [2.39], "As": [2.48, 2.51, 2.61], "Al": [2.54, 2.56]}, "largest_move_of_a_host_atom_Å": 0.34, "the_cell's_moment_μB": 0, "highest_filled_orbital": {"eV": 0.16, "percent_on_the_guest": 29}, "lowest_empty_orbital": {"eV": 2.0, "percent_on_the_guest": 14}}}}, "HSE06": {"moments_and_shares": "Hirshfeld's and Voronoi's, in our DFT code", "by_charge": {"+1": {"is_settled": false, "nearest_atoms_Å": {"Ga": [2.41], "As": [2.46, 2.47, 2.57], "Al": [2.58, 2.58]}, "largest_move_of_a_host_atom_Å": 0.3, "the_cell's_moment_μB": 1, "moment_on_the_guest_μB": 0.16, "highest_filled_orbital": {"eV": 0.16, "percent_on_the_guest": 9}, "lowest_empty_orbital": {"eV": 0.72, "percent_on_the_guest": 14}}, "0": {"nearest_atoms_Å": {"Ga": [2.39], "As": [2.46, 2.5, 2.6], "Al": [2.54, 2.56]}, "largest_move_of_a_host_atom_Å": 0.32, "the_cell's_moment_μB": 0, "highest_filled_orbital": {"eV": 0.12, "percent_on_the_guest": 14}, "lowest_empty_orbital": {"eV": 2.39, "percent_on_the_guest": 5}}}}, "DD-RSH-CAM": {"moments_and_shares": "Hirshfeld's and Voronoi's, in our DFT code", "by_charge": {"+1": {"is_settled": false, "nearest_atoms_Å": {"Ga": [2.41], "As": [2.45, 2.46, 2.57], "Al": [2.58, 2.58]}, "largest_move_of_a_host_atom_Å": 0.29, "the_cell's_moment_μB": 1, "highest_filled_orbital": {"eV": 0.14, "percent_on_the_guest": 8}, "lowest_empty_orbital": {"eV": 0.83, "percent_on_the_guest": 13}}, "0": {"nearest_atoms_Å": {"Ga": [2.39], "As": [2.46, 2.5, 2.6], "Al": [2.53, 2.55]}, "largest_move_of_a_host_atom_Å": 0.31, "the_cell's_moment_μB": 0, "highest_filled_orbital": {"eV": 0.09, "percent_on_the_guest": 13}, "lowest_empty_orbital": {"eV": 2.47, "percent_on_the_guest": 4}}}}}, "structure": {"host": {"relaxed_in": "r²SCAN", "relaxed_by": "our DFT code", "cell": {"a": 4.014, "c": 5.669}, "sites": [["Ga", "1a", 0, 0, 0], ["Al", "1c", 0.5, 0.5, 0.5], ["As", "2g", 0, 0.5, 0.2507]], "starting_structure": "an ordered model of a disordered alloy, made by putting other elements into a structure from the Materials Project or the Crystallography Open Database and relaxing it with the learned potential PET-OMat"}, "defect_in_r²SCAN": {"supercell_vectors_Å": [[-4.014, -8.028, -5.669], [4.014, -8.028, 5.669], [-8.028, 4.014, 5.669]], "the_16_nearest_atoms_from_the_guest_by_charge_Å": {"+1": [["Ga", 0.71, -0.04, -2.3], ["As", 0.74, 2.28, -0.58], ["As", 0.76, -2.28, -0.6], ["Al", -1.34, -2.07, 0.72], ["As", -1.26, -0.01, 2.24], ["Al", -1.35, 2.06, 0.74], ["As", 2.73, -0.01, 2.13], ["Al", 2.76, 2.02, 0.75], ["Al", 2.77, -2.03, 0.75], ["Ga", 0.77, -0.01, 3.62], ["As", -1.32, -0.01, -3.63], ["Ga", -3.26, -0.01, -2.12], ["As", -3.31, -2.02, -0.71], ["As", -3.31, 2.01, -0.71], ["As", 2.76, -0.01, -3.55], ["Ga", 0.73, 4.04, -2.27]], "0": [["Ga", -0.15, -0.8, 2.24], ["As", 2.29, -0.74, 0.58], ["As", -2.29, -0.8, 0.63], ["Al", 2.03, 1.31, -0.78], ["Al", -2.09, 1.26, -0.77], ["As", -0.04, 1.29, -2.26], ["Al", 1.97, -2.73, -0.75], ["As", -0.05, -2.72, -2.14], ["Al", -2.09, -2.77, -0.78], ["Ga", -0.05, -0.74, -3.62], ["As", -0.07, 1.25, 3.57], ["Ga", -0.08, 3.19, 2.05], ["As", 1.96, 3.28, 0.67], ["As", -2.08, 3.26, 0.64], ["As", -0.05, -2.83, 3.54], ["Ga", 4.05, -0.68, 2.26]]}}}, "notes": {"on all the methods": ["Charges from +4 to −2 were calculated, in a supercell of 48 atoms whose images lie 10.6 Å apart. There, at one mean-value k-point, away from Γ, VASP relaxed 193 defect structures with PBEsol, and then, with r²SCAN, the best at each charge that the defect held. A relaxation stops, often at its first step in the second functional, once it is predicted to gain under 4 meV more in the first or 8 meV in the second (16 after its first step), and that gain is counted. One that runs out of steps may have up to 50 meV left. The size correction (after Kumagai and Oba) uses a static permittivity of 11.8. Of the structures in PBEsol, 132 began from random places, at charges of +3, +2, +1, 0, −1 and −2. An earlier best structure at each such charge was also relaxed further in PBEsol, towards a tolerance of 0.2 meV. Where PBEsol left other forms near the best there, the lowest few were relaxed in r²SCAN too. Last, four in PBEsol began from the best structure of a nearby charge. That stage, with its finds carried to nearby charges, lowered the first supercell's own state by 0.17 eV at +2, 0.09 eV at 0 and 0.45 eV at −2. Since the first supercell's size can decide between close structures, two more of them, at charges of +1 and 0, were relaxed in r²SCAN in a larger one too. No clearly lower state came of that.", "The search was cut short on the side of more negative charges, so one that isn't counted may be stable near the conduction band.", "Only its likeliest places and some random ones were calculated, so a lower one may have been missed.", "A guest that takes a host atom's site, and leaves that atom between the others, can count as this defect too, but the search often misses such forms. The values aren't compared with those of the two as separate defects, which may cost less.", "Only the nearest neighbours are listed, so longer bonds may be left out.", "Every value leaves out spin–orbit coupling, which in r²SCAN narrows the host's gap by 0.10 eV (7%). It is strong in the 5d shell of Pt, so any level or spin that involves that shell is less sure.", "The host was relaxed with its symmetry kept. On a coarser k-mesh that both codes took, VASP's gap with the supercell's PAW files differs from our DFT code's in HSE06 by −0.003 eV (−0.2%), and in DD-RSH-CAM by −0.003 eV (−0.2%).", "DD-RSH-CAM's share of exact exchange comes from the electronic permittivity in r²SCAN, and wasn't made self-consistent. Fitted to the screening in the random-phase approximation on r²SCAN's bands, its inverse range is 1.20 Å⁻¹.", "The search can still miss a lower structure. In 91 settled defects of a random sample, twelve further random starting structures at each charge that they held lowered the least energy at some Fermi level by over 0.1 eV in 11, in r²SCAN's first supercell. The median of those falls was 0.4 eV (17% of the gap), and the largest 1.9 eV. Counting unstable charges too, 27 of 424 states fell by over 0.1 eV. This record's search had one more round than was tested there, and how often that still misses a structure wasn't measured.", "At a charge of +2, 0 and −2, the search's last stage replaced its earlier state, for a gain of under 0.5 eV. That earlier state could still be the lower in a larger supercell or a hybrid.", "To scale any error here, 0.1 eV is 5.4% of this crystal's gap in HSE06. The tests and other runs of ours that the methods' notes cite mostly used earlier builds of the programs."], "on r²SCAN": ["Aligned by the mean electrostatic potential, HSE06's valence-band top lies 0.20 eV below r²SCAN's, and its conduction-band bottom 0.19 eV above r²SCAN's, whose gap is 1.45 eV with the supercell's settings. Unless it is said below, a deep level stays put while those edges move, so its depth changes by that edge's shift.", "With r²SCAN, VASP also relaxed the states that are stable or nearly so in a larger supercell, of 96 atoms whose images lie 13.9 Å apart, and corrected them likewise. That changed their energies by +0.07 eV at +2, −0.04 eV at +1, +0.01 eV at 0, −0.01 eV at −1 and +0.20 eV at −2. In that cell they and the perfect crystal were last relaxed with four k-points in place of one, which by itself changed their energies by up to 0.05 eV, except that a state with a trapped or a widely spread carrier kept one, and takes that change from a state without it. The results include those changes, while the structures and the relaxation that follows a capture are the first cell's. Any other charge takes the change of the nearest one that was repeated. Counting from the valence-band top, the first cell alone gave (+2/+1) at 0.01 eV; (+1/0) at 0.22 eV; (0/−2) at 1.80 eV.", "No negative state was found to be stable in the gap (though the crossing (0/−2) lies only 0.04 eV inside the conduction band). At a charge of +1 the hole has a wide orbital made of the band's own states, so that hole's energy is counted from the valence-band top, and moves with it from r²SCAN to HSE06.", "At a charge of +1, with one unpaired electron and 57% of the atoms' spin on one Pt and three As, it has 1 Ga at 2.40 Å, 3 As at 2.46 to 2.57 Å and 2 Al at 2.57 Å. At a charge of 0, it has 1 Ga at 2.39 Å, 3 As at 2.48 to 2.61 Å and 2 Al at 2.55 Å.", "At a charge of −2 it or the atoms near it can rearrange, but the best such structure that was found misses being stable by 0.09 eV where it comes nearest: it has 1 Ga at 2.43 Å, 2 As at 2.52 to 2.58 Å and 2 Al at 2.59 Å, and 2 Ga atoms have moved 0.9 to 1.1 Å off their sites.", "These energies put the crystal 4 meV per atom above its competing phases of other formulas, which is within the functional's error, so it is taken as level with them, which narrows the chemical potentials' range or fixes them. From its element at 0 K, whatever else that would form, it costs 1.24 eV less.", "The following capture's numbers are only for information, and aren't settled, since a carrier has a wide orbital, which so small a cell confines. At a charge of +1 the defect can capture an electron from the conduction-band bottom, which frees 1.58 eV. The atoms then move, by 2.2 amu^½ Å in mass-weighted distance, and give 0.15 eV to phonons, so the emission peaks at 1.43 eV. Of that relaxation, 0.03 eV is the correction for the cell's size, mostly for the ions' polarisation beyond it. The motion and its forces are only those within the cell. By the forces that set off that motion, the phonons' mean energy is 22 meV, and so the Huang–Rhys factor is 6.6. That makes the band 0.13 eV wide at half its height in the cold, and 0.21 eV at 300 K. The two states' parabolas cross 3.5 eV up, which is the classical barrier to capture without light. Any error in HSE06's gap passes into these energies.", "Where Pt has a partly filled d or f shell, its levels are less sure, since r²SCAN misplaces such a shell.", "With the Fermi level at the valence-band top, the formation energy is 4.25 eV at a charge of +4, 3.21 eV at +3 and 2.61 eV at +2. By these runs those charges are never stable, and in a larger cell the defect may not keep them.", "The chemical potentials rest on energies at 0 K in r²SCAN, by our DFT code, of the elements, the host and any competing phases, each relaxed within its symmetry and searched for lower magnetic states in small cells. Those phases were picked from lists of known and predicted crystals by earlier calculations and learned potentials' estimates, so one may have been missed. Unmeasured cells that seem to be only the host with a little of the guest weren't counted."], "on HSE06": ["Our DFT code then relaxed the perfect cell and eight of the defect's structures in HSE06, on the same lattice. The perfect cell's atoms hardly moved. The valence-band top and the gap of 1.85 eV are HSE06's by our DFT code for the crystal's own cell, whose atoms were relaxed likewise, but on a k-mesh and with its symmetry kept. That hardly changed the gap.", "A carrier that is widely spread in r²SCAN isn't shown to be localised in the hybrid. In so small a cell such a hole's exchange with itself and the size correction tend to make its level too deep, and it may really be shallow. The levels beside a charge of +1 aren't settled.", "At each structure's end our DFT code searched for a lower electronic state, with the net spin free. The atoms were held in that search, so it can miss a state that is lower only once they have moved. For the states that count it found none more than 0.03 eV lower.", "With r²SCAN, VASP also relaxed the states that are stable or nearly so in a larger supercell, of 96 atoms whose images lie 13.9 Å apart, and corrected them likewise. That changed their energies by +0.07 eV at +2, −0.04 eV at +1, +0.01 eV at 0, −0.01 eV at −1 and +0.20 eV at −2. In that cell they and the perfect crystal were last relaxed with four k-points in place of one, which by itself changed their energies by up to 0.05 eV, except that a state with a trapped or a widely spread carrier kept one, and takes that change from a state without it. HSE06 wasn't run in that cell, and its energies at those charges are given the same changes. Any other charge takes the change of the nearest one that was repeated.", "As the Fermi level rises through the gap, the defect's charge goes from +1 to 0. (+1/0) isn't settled, and came out 0.40 eV above the valence-band top and 1.45 eV below the conduction-band bottom. No negative state was found to be stable in the gap (though the crossing (0/−2) lies only 0.12 eV inside the conduction band).", "Counting from the valence-band top, the study from r²SCAN's energies, in the same gap, has (+1/0) at 0.27 eV.", "At a charge of +1, with one unpaired electron and 54% of the atoms' spin on one Pt and three As, it has 1 Ga at 2.41 Å, 3 As at 2.46 to 2.57 Å and 2 Al at 2.58 Å. At a charge of 0, it has 1 Ga at 2.39 Å, 3 As at 2.46 to 2.60 Å and 2 Al at 2.55 Å.", "At a charge of −2 it can rearrange, but the best such structure that was found misses being stable by 0.23 eV where it comes nearest: it has 1 Ga at 2.44 Å, 2 As at 2.50 to 2.57 Å and 2 Al at 2.61 Å, and 2 Ga atoms have moved 0.9 to 1.1 Å off their sites.", "The defect's own relaxation in HSE06 gained 0.04 eV at +4, 0.02 eV at +3, 0.03 eV at +2, 0.01 eV at +1, 0.01 eV at 0, 0.01 eV at −1 and 0.01 eV at −2.", "The following capture's numbers are only for information, and aren't settled, since its level isn't. At a charge of +1 the defect can capture an electron from the conduction-band bottom, which frees 1.45 eV. The atoms then move, by 1.9 amu^½ Å in mass-weighted distance, and give 0.15 eV to phonons, so the emission peaks at 1.29 eV. Of that relaxation, 0.03 eV is the correction for the cell's size, mostly for the ions' polarisation beyond it. The motion and its forces are only those within the cell. By the forces that set off that motion, the phonons' mean energy is 25 meV, and so the Huang–Rhys factor is 6.1. That makes the band 0.15 eV wide at half its height in the cold, and 0.22 eV at 300 K. The two states' parabolas cross 2.7 eV up, which is the classical barrier to capture without light. Any error in HSE06's gap passes into these energies.", "Where Pt has a partly filled d or f shell, its levels are less sure, since its starting structures and spins come from semilocal functionals, and a hybrid too can misplace such a shell."], "on DD-RSH-CAM": ["Our DFT code then relaxed the perfect cell and eight of the defect's structures in DD-RSH-CAM, on the same lattice. The perfect cell's atoms moved by up to 0.01 Å, which gained 0.01 eV, and the defect's structures were given the same moves beforehand. The valence-band top and the gap of 2.01 eV are DD-RSH-CAM's by our DFT code for the crystal's own cell, whose atoms were relaxed likewise, but on a k-mesh and with its symmetry kept. That narrowed the gap by 0.01 eV. DD-RSH-CAM's share of exact exchange falls from 100% at short range to 10% at long range, which is the inverse of the crystal's electronic permittivity, and is half way between at 0.4 Å.", "A carrier that is widely spread in r²SCAN isn't shown to be localised in the hybrid. In so small a cell such a hole's exchange with itself and the size correction tend to make its level too deep, and it may really be shallow. The levels beside a charge of +1 aren't settled.", "At each structure's end our DFT code searched for a lower electronic state, with the net spin free. The atoms were held in that search, so it can miss a state that is lower only once they have moved. For the states that count it found none more than 0.03 eV lower.", "With r²SCAN, VASP also relaxed the states that are stable or nearly so in a larger supercell, of 96 atoms whose images lie 13.9 Å apart, and corrected them likewise. That changed their energies by +0.07 eV at +2, −0.04 eV at +1, +0.01 eV at 0, −0.01 eV at −1 and +0.20 eV at −2. In that cell they and the perfect crystal were last relaxed with four k-points in place of one, which by itself changed their energies by up to 0.05 eV, except that a state with a trapped or a widely spread carrier kept one, and takes that change from a state without it. DD-RSH-CAM wasn't run in that cell, and its energies at those charges are given the same changes. Any other charge takes the change of the nearest one that was repeated.", "As the Fermi level rises through the gap, the defect's charge goes from +1 to 0. (+1/0) isn't settled, and came out 0.44 eV above the valence-band top and 1.57 eV below the conduction-band bottom. No negative state was found to be stable in the gap (though the crossing (0/−2) lies only 0.04 eV inside the conduction band).", "Counting from the valence-band top, the study from r²SCAN's energies, in HSE06's gap of 1.8 eV, has (+1/0) at 0.27 eV. That puts (+1/0) 1.58 eV below HSE06's conduction-band bottom.", "At a charge of +1, with one unpaired electron and 52% of the atoms' spin on one Pt and three As, it has 1 Ga at 2.41 Å, 3 As at 2.45 to 2.57 Å and 2 Al at 2.58 Å. At a charge of 0, it has 1 Ga at 2.39 Å, 3 As at 2.46 to 2.60 Å and 2 Al at 2.54 Å.", "At a charge of −2 it can rearrange, but the best such structure that was found misses being stable by 0.09 eV where it comes nearest: it has 1 Ga at 2.44 Å, 2 As at 2.49 to 2.56 Å and 2 Al at 2.60 Å, and 2 Ga atoms have moved 0.9 to 1.1 Å off their sites.", "The defect's own relaxation in DD-RSH-CAM gained 0.02 eV at +4, 0.01 eV at +3, 0.02 eV at +2, 0.01 eV at +1, 0.01 eV at 0, 0.02 eV at −1 and 0.03 eV at −2.", "The following capture's numbers are only for information, and aren't settled, since its level isn't. At a charge of +1 the defect can capture an electron from the conduction-band bottom, which frees 1.57 eV. The atoms then move, by 1.9 amu^½ Å in mass-weighted distance, and give 0.15 eV to phonons, so the emission peaks at 1.42 eV. Of that relaxation, 0.03 eV is the correction for the cell's size, mostly for the ions' polarisation beyond it. The motion and its forces are only those within the cell. By the forces that set off that motion, the phonons' mean energy is 24 meV, and so the Huang–Rhys factor is 6.3. That makes the band 0.14 eV wide at half its height in the cold, and 0.22 eV at 300 K. The two states' parabolas cross 3.3 eV up, which is the classical barrier to capture without light. Any error in DD-RSH-CAM's gap passes into these energies.", "Where Pt has a partly filled d or f shell, its levels are less sure, since its starting structures and spins come from semilocal functionals, and a hybrid too can misplace such a shell."]}, "run_times": ["HSE06 single point, with a search for lower states, in our DFT code (48 atoms): 12 s on one H200.", "HSE06 relaxation, with a search for lower states, in our DFT code (48 atoms): 17 s on one H200.", "HSE06 band edges of the host in our DFT code, 2 runs (4 atoms): 5 to 9 s each on 16 vCPUs (AMD EPYC).", "HSE06 relaxation of the host's own cell in our DFT code (4 atoms): 9 s on 8 vCPUs (AMD EPYC).", "HSE06 relaxation, with a search for lower states, in our DFT code, 9 runs (49 atoms): 171 to 1,515 s each on 8 vCPUs (AMD EPYC, Intel Xeon).", "DD-RSH-CAM single point, with a search for lower states, in our DFT code (48 atoms): 21 s on one H200.", "DD-RSH-CAM relaxation, with a search for lower states, in our DFT code (48 atoms): 13 s on one H100.", "DD-RSH-CAM band edges of the host in our DFT code, 2 runs (4 atoms): 5 to 10 s each on 16 vCPUs (AMD EPYC).", "DD-RSH-CAM relaxation of the host's own cell in our DFT code (4 atoms): 11 s on 8 vCPUs (AMD EPYC).", "DD-RSH-CAM relaxation, with a search for lower states, in our DFT code, 9 runs (49 atoms): 229 to 1,339 s each on 8 vCPUs (AMD EPYC, Intel Xeon).", "HSE06 single point, with a search for lower states, in our DFT code (49 atoms): 177 s on 8 vCPUs (Intel Xeon).", "DD-RSH-CAM single point, with a search for lower states, in our DFT code (49 atoms): 225 s on 8 vCPUs (Intel Xeon).", "HSE06 single point of a reference in our DFT code (1 atoms): 9 s on 8 vCPUs (AMD EPYC).", "r²SCAN single point, with a search for lower states, in our DFT code, 3 runs (48 to 49 atoms): 45 to 123 s each on 8 vCPUs (AMD EPYC).", "r²SCAN single point of a reference in our DFT code (1 atoms): 3 s on 8 vCPUs (AMD EPYC)."]}